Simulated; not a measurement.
{"formula": "CaRhGeSi2", "space_group": "I4mm", "property": "relaxed structure and formation energy", "method": {"name": "r²SCAN", "program": "dft", "known_error": "On alloys and other crystals with few anions or none in our tests, it missed measured formation enthalpies by 0.05 eV per atom and volumes by 1.5% on average. Its competing phases and elements may have used any of our builds. Put on one zero, their energies agreed within 0.13 meV per atom in nine of ten, but about one magnetic run in fifty ended in another state."}, "notes": ["A learned potential took the relaxation's first steps, and DFT finished it. No distortion of lower symmetry was looked for, except any that an order of spins or orbitals brings, so the crystal may be unstable against one.", "The hull is built from a list of measured and predicted phases of these elements, in the same method. Most of those were relaxed by a learned potential and then loosely by DFT, which in a few left the potential's cell as it was.", "In our tests the cohesive energies of 22 transition metals missed by 0.4 eV per atom on average, and a compound carries its elements' errors in proportion.", "The states at the Fermi level are averaged over about 0.1 eV.", "The formation energy is relative to fcc Ca, fcc Rh, diamond Ge and diamond Si.", "Our list of phases has no other structure of this formula, so none was compared."], "values": {"formation_energy_eV_per_atom": -0.618, "energy_above_hull_meV_per_atom": 73, "cohesive_energy_eV_per_atom": 4.77, "band_gap_eV": 0.0, "states_at_fermi_level_per_eV_per_atom": 0.37, "unenhanced_sommerfeld_coefficient_mJ_per_K2_per_mol_of_atoms": 0.88, "density_g_per_cm3": 5.07, "volume_Å3_per_atom": 17.79, "magnetic_order": "none", "dimensions_of_bonding": 3, "is_polar": true, "nearest_neighbours_Å": {"Rh–Si": 2.35, "Rh–Ge": 2.45, "Ca–Ge": 3.09}, "neighbours": {"Ca": "4 Ge at 3.09 Å, 8 Si (4 at 3.23 and 4 at 3.36 Å) and 4 Rh at 3.35 Å", "Rh": "4 Si at 2.35 Å, 1 Ge at 2.45 Å and 4 Ca at 3.35 Å", "Ge": "1 Rh at 2.45 Å, 4 Si at 2.62 Å and 4 Ca at 3.09 Å", "Si": "2 Rh at 2.35 Å (126° apart), 2 Ge at 2.62 Å, 4 Si at 2.96 Å and 4 Ca (2 at 3.23 and 2 at 3.36 Å)"}, "lowest_mixture_of_other_formulas": [{"formula": "CaRh2Si2", "space_group": "I4/mmm", "share_of_atoms": 0.5, "formation_energy_eV_per_atom": -1.046, "structure_is_from": "the Materials Project"}, {"formula": "CaGe2", "space_group": "R-3m", "share_of_atoms": 0.3, "formation_energy_eV_per_atom": -0.56, "structure_is_from": "the Materials Project"}, {"formula": "Si", "share_of_atoms": 0.2}], "energy_above_that_mixture_meV_per_atom": 73}, "structure": {"cell": {"a": 4.183, "c": 10.165}, "sites": [["Ca", "2a", 0, 0, 0], ["Rh", "2a", 0, 0, 0.346], ["Ge", "2a", 0, 0, 0.587], ["Si", "4b", 0, 0.5, 0.2416]], "relaxed_in": "r²SCAN", "before_relaxation": {"source": "a calculated one from the Open Quantum Materials Database", "space_group": "I4mm", "cell": {"a": 4.231, "c": 10.166}, "sites": [["Ca", "2a", 0, 0, 0], ["Rh", "2a", 0, 0, 0.3488], ["Ge", "2a", 0, 0, 0.5907], ["Si", "4b", 0, 0.5, 0.2439]]}}, "notes_on_the_results": {"notes": ["No lower state came from starting with parallel or opposed spins."]}, "run_times": {"relaxation_and_ground_state": ["The learned potential PET-MAD, first guess at the structure, which DFT may not use (5 atoms): 13 s on 4 vCPUs (AMD EPYC).", "r²SCAN single point, 10 runs: from 6 s (5 atoms, 400 k-points, light settings) to 24 s (10 atoms, 216 k-points, spin-polarised, light settings) on 4 vCPUs (AMD EPYC), summing to 1.7 min.", "r²SCAN single point (10 atoms, 256 k-points, spin-polarised, light settings): 10 s on 16 vCPUs (AMD EPYC).", "r²SCAN relaxation (5 atoms, 512 k-points, 5 steps): 16 s on 4 vCPUs (AMD EPYC).", "r²SCAN single point with band energies (5 atoms, 512 k-points, bands at 210 k-points): 22 s on 4 vCPUs (AMD EPYC).", "Together these used 13 vCPU-minutes."]}}